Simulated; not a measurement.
{"formula": "NaV2Br8", "space_group": "C2/m", "property": "magnetic ordering temperature, exchange couplings and magnons", "method": {"name": "r²SCAN linear response, with a classical Monte Carlo", "program": "The DFT code and UppASD 6.0.2"}, "notes": ["The spins are turned slightly, with all the electrons free to relax, and the energy is mapped on E = −Σ J e·e over pairs of unit vectors, so a positive J favours parallel spins.", "The response leaves out the U with which the crystal was relaxed.", "The Curie–Weiss temperature is much rougher than an ordering temperature, and can have the wrong sign where couplings compete.", "A coupling's neighbours are the number of such pairs that an atom of its first site has, on average.", "The remaining notes are on the crystal's structure and ground state.", "r²SCAN+U+rVV10 can choose the wrong magnetic order, or give one to a crystal that really has none."], "caution": "Some of these results are doubtful; see the notes after them.", "values": {"curie_temperature_K": 74, "mean_field_temperature_K": 110, "curie_weiss_temperature_K": 110, "model_keeps_the_order": true, "magnon_bandwidth_meV": 68, "spin_wave_stiffness_meV_Å2": 182, "exchange_stiffness_pJ_per_m": 0.61, "mean_spins_with_what_they_induce_μB": {"V": 1.5}, "chief_couplings": [{"pair": "V–V", "distance_Å": 4.78, "neighbours": 2, "J_meV": 8.1}, {"pair": "V–V", "distance_Å": 5.1, "neighbours": 1, "J_meV": 5.1}, {"pair": "V–V", "distance_Å": 6.49, "neighbours": 2, "J_meV": 1.8}, {"pair": "V–V", "distance_Å": 6.58, "neighbours": 2, "J_meV": 0.6}, {"pair": "V–V", "distance_Å": 7.72, "neighbours": 2, "J_meV": 0.35}, {"pair": "V–V", "distance_Å": 8.07, "neighbours": 4, "J_meV": 0.26}]}, "structure": {"cell": {"a": 14.185, "b": 7.72, "c": 6.583, "beta": 94.1}, "sites": [["Na", "2a", 0, 0, 0], ["V", "4i", 0.1742, 0, 0.6268], ["Br", "4i", 0.1736, 0, 0.2716], ["Br", "4i", 0.3272, 0, 0.7732], ["Br", "8j", 0.0916, 0.2438, 0.7341]], "relaxed_in": "r²SCAN+U+rVV10 (U = 1 eV on V)", "starting_structure": "a calculated one from the Alexandria database"}, "ground_state": {"method": "r²SCAN+U+rVV10", "program": "dft", "energy_above_hull_meV_per_atom": 109, "magnetic_order": "ferromagnetic"}, "notes_on_the_results": {"notes": ["An oxide or a halide without a gap is often a false metal, whose couplings can be far from the real crystal's.", "In this calculation it is a metal.", "All of one atom's couplings add up to: V +28.5 meV. The model fades them out between 12 and 24 Å, and each sum is of the faded ones, though the chief couplings are given whole.", "In the model this order is stable against every small turn, so no spiral, canting or other order lies lower.", "The magnons are from linear spin-wave theory without anisotropy. Their stiffness is the geometric mean of three principal values that run from 130 to 240 meV Å². The higher magnons would be broadened by the electrons' spin flips.", "The response is on a k-mesh of 256 points, with a smearing of 0.1 eV.", "A metal's distant couplings converge slowly. In our test on 142 metals of up to 16 atoms, by the force theorem, a k-mesh 1.5 times as fine, with the couplings faded out by 36 Å, changed the mean-field temperature by a median 1%. It changed those stiffnesses and magnon speeds that we would give as values by a median 3%, and one in ten by over 14%, and it reversed the order's stability against small turns in 9 of the metals.", "The remaining notes are on the crystal's structure and ground state.", "The crystal's relaxation moved far from the starting structure.", "The crystal comes out as a metal with its U, which suits insulators: a U favours moments, and an order of charges or orbitals that would open a gap can be missed."]}, "run_times": {"this_property": ["r²SCAN single point (11 atoms, 48 k-points, spin-polarised, light settings): 46 s on 4 vCPUs (Intel Xeon).", "r²SCAN single point with exchange couplings (11 atoms, 256 k-points, spin-polarised): 3.0 min on 8 vCPUs (Intel Xeon).", "UppASD, classical Heisenberg Monte Carlo temperature scan with the model's ground state and spin waves (2 spins and 309 couplings per cell, supercells of some thousands of spins): 1.9 min on 2 vCPUs (AMD EPYC).", "Together these used 31 vCPU-minutes."]}}